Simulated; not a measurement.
{"material": "AlN with Y on 33.3% of the cation sites, as a (0001) film at -1% biaxial strain", "series": ["AlN with 16 X on cation sites, in a cell of 48 formula units, as a film at -1% strain: the element X changes", "AlN with n Y on cation sites, in a cell of 48 formula units, as a film at -1% strain: the number n changes", "AlN with 16 Y on cation sites, in a cell of 48 formula units, as a film: the strain changes"], "method": "Plane-wave PAW DFT in our DFT code, with static nuclei, in a neutral periodic cell of 48 formula units, Al32Y16N48. Structures were searched with the learned potential PET-MAD, which also proposed the steps, and relaxed on r²SCAN+rVV10's forces at the k-point (¼, ¼, ¼). Values in r²SCAN, PBEsol and LDA are each relaxed again in that functional, on its own lattice, and HSE06's are single points on the r²SCAN+rVV10 structures. Energies, gaps and charges are taken on four k-points that include Γ, after a search for lower electronic states, which also tries spin in the main method, and in the others if the gap is narrow. A gap is between the last filled and the first empty level there, a defect's included. The smooth cutoff is centred at 570 eV, or 510 eV in HSE06. The film is a bulk cell with no surfaces, whose plane is held at this strain from the same composition's stress-free wurtzite phase (positive is tensile). Its height is free. The cations are in one fixed quasi-random arrangement. Coordinations are Hoppe's effective ones, with their weighted bond lengths. The dopants' and vacancies' sites aren't searched again in the reversed state, so it can differ in energy. Uniform reversal is a climbing elastic band on which the columns of atoms along c are held in step. The atoms are otherwise free. A barrier is its top over the starting state. That top wasn't tested for a second unstable direction, so a lower way may lie beside it. The polarisation is half the charge that a reversal moves along c, by Berry phases. Those phases, and the images' and the reversed state's energies, are at (¼, ¼, ¼). The steepest slope is the field along c at which the band's own path would run downhill throughout. Nothing is relaxed in a field, so it only estimates the intrinsic coercive field. Real films switch by nuclei and moving walls, at lower fields. The free path holds no atoms, and its barrier depends on the cell's size. It was searched with PET-MAD, on which its way between the saddles rests. The other methods have only the saddle that is highest in the main one.", "known_errors": ["The checks against measurements give mean differences, for r²SCAN+rVV10 unless another method is named. Our marks were set beforehand. A value's is in brackets, and changes between compositions or stresses have to be within 50% of their size, with 80% going the right way.", "The polarisation, against the remanent one of AlScN, AlBN, AlYN, AlGdN, GaScN and ZnMgO films: 7% off on 15 values (mark 10%); the changes are 37% off; 6 of 6 go the right way. This met our marks.", "The steepest slope of a uniform reversal's energy against its polarisation, in stress-free cells, against alloy films' coercive fields: 4.0 times as large on 9 values (mark 50%). This missed our marks. In clamped AlScN it's 6 times. Films switch by nuclei and moving walls.", "That slope's relative changes, against those of coercive fields: the changes are 39% off; 12 of 14 go the right way. This met our marks.", "Barriers have no measured values. Other dopants weren't checked, nor the effects of vacancies.", "VASP's r²SCAN+rVV10 differs by 1% on 6 barriers (of 228 meV per formula unit on average).", "In undoped crystals, on 24 barriers (of 409 meV per formula unit on average), the differences from the RPA are 3% for r²SCAN+rVV10, 4% for r²SCAN, 8% for PBEsol, 4% for LDA and 2% for HSE06.", "The free path is searched twice, the second time harder, and the lower sound one is kept. ", "Our DFT code warns that the Berry phases' mesh is coarse, but 2×2×4 k-points changed 7 polarisations by 0.2% at most.", "Another quasi-random arrangement of the dopants changed 12 uniform barriers by 4% on average, and 19 meV per formula unit at most."], "starting_state": {"r²SCAN+rVV10": {"a_A": 3.312, "c_A": 5.224, "c_over_a": 1.577, "mean_u": 0.388, "least_and_most_buckling_of_a_column_A": [0.29, 0.77], "volume_per_cation_site_A3": 24.82, "by_element": {"Al": {"coordination": 3.9, "bond_A": 1.915, "bader_charge_e": 2.48}, "Y": {"coordination": 4.0, "bond_A": 2.22, "bader_charge_e": 1.95}, "N": {"coordination": 3.4, "bond_A": 1.959, "bader_charge_e": -2.31}}, "mean_stress_in_the_plane_GPa": -2.6}, "gap_eV": {"r²SCAN+rVV10": 3.22, "HSE06": 3.96}}, "uniform_reversal": {"by the layered hexagonal structure": {"motion": "Each buckled layer flattens, and buckles the other way.", "barrier_meV_per_formula_unit": {"r²SCAN+rVV10": 387.5, "r²SCAN": 384.6, "PBEsol": 352.2, "LDA": 364.7, "HSE06": 377.1}, "polarisation_uC_per_cm2": {"r²SCAN+rVV10": 111.6, "r²SCAN": 111.6, "PBEsol": 110.5, "LDA": 112.0}, "steepest_slope_as_a_field_there_and_back_MV_per_cm": {"r²SCAN+rVV10": [34.6, 35.0], "r²SCAN": [34.7, 35.1], "PBEsol": [31.0, 31.3], "LDA": [32.3, 32.7]}, "reversed_state's_energy_meV_per_formula_unit": {"r²SCAN+rVV10": 1.8, "r²SCAN": 2.0, "PBEsol": 1.6, "LDA": 1.5}, "r²SCAN+rVV10": {"anions'_mean_travel_against_the_cations_A": 1.168, "effective_charge_of_an_anion_over_that_travel_e": -2.96, "images": {"charge_switched_uC_per_cm2": [0.0, 3.8, 13.5, 31.6, 55.1, 82.4, 112.0, 142.5, 170.5, 194.0, 211.3, 220.2, 223.3], "energy_meV_per_formula_unit": [0.0, 9.1, 49.9, 141.4, 259.1, 353.0, 387.1, 351.7, 254.5, 135.5, 47.3, 9.4, 1.8], "largest_force_left_eV_per_A": 0.04}}, "top": {"r²SCAN+rVV10": {"a_A": 3.312, "c_A": 5.036, "c_over_a": 1.52, "mean_u": 0.5004, "least_and_most_buckling_of_a_column_A": [-0.03, 0.04], "volume_per_cation_site_A3": 23.92, "by_element": {"Al": {"coordination": 3.4, "bond_A": 1.841, "bader_charge_e": 2.49}, "Y": {"coordination": 4.1, "bond_A": 2.183, "bader_charge_e": 1.95}, "N": {"coordination": 2.8, "bond_A": 1.878, "bader_charge_e": -2.31}}, "mean_stress_in_the_plane_GPa": -20.9}, "gap_eV": {"r²SCAN+rVV10": 2.28, "HSE06": 2.98}}}}, "lowest_free_path_found": {"search": "PET-MAD relaxed 10 paths, towards 1 reversed state. The one that was kept, by its r²SCAN+rVV10 top, began as the route by the layered hexagonal structure, taken by single columns. It has 13 high summits in PET-MAD, of which r²SCAN+rVV10 refined 1.", "barrier_meV_per_formula_unit": {"r²SCAN+rVV10": 23.6, "r²SCAN": 18.8, "PBEsol": 28.0, "LDA": 30.5, "HSE06": 17.5}, "PET-MAD": {"deepest_well_on_the_way_under_both_polar_states_meV_per_formula_unit": 12}, "r²SCAN+rVV10": {"barrier_eV_per_cell": 1.13, "barrier_over_the_lowest_uniform_one": 0.06, "columns_at_the_top": {"under a fifth of the way": 14, "on their way": 1, "over four fifths of the way": 9}}, "top": {"r²SCAN+rVV10": {"a_A": 3.312, "c_A": 5.363, "c_over_a": 1.619, "mean_u": 0.4783, "least_and_most_buckling_of_a_column_A": [-0.79, 0.87], "volume_per_cation_site_A3": 25.48, "by_element": {"Al": {"coordination": 3.9, "bond_A": 1.906, "bader_charge_e": 2.48}, "Y": {"coordination": 4.1, "bond_A": 2.243, "bader_charge_e": 1.97}, "N": {"coordination": 3.3, "bond_A": 1.95, "bader_charge_e": -2.31}}, "mean_stress_in_the_plane_GPa": -0.9}, "gap_eV": {"r²SCAN+rVV10": 2.93, "HSE06": 3.61}}}, "changes": {"from": "AlN with Y on 33.3% of the cation sites, as a (0001) film at 0% biaxial strain", "the barrier to uniform reversal by the layered hexagonal structure, in meV per formula unit": {"r²SCAN+rVV10": 54.2, "r²SCAN": 51.2, "PBEsol": 56.4, "LDA": 59.5, "HSE06": 52.7, "methods_agree_on_the_sign": "yes"}, "the barrier on the lowest free path found, in meV per formula unit": {"r²SCAN+rVV10": -4.1, "r²SCAN": -5.0, "PBEsol": -1.4, "LDA": -1.2, "HSE06": -5.3, "methods_agree_on_the_sign": "too close to tell"}, "the polarisation that reverses by the layered hexagonal structure, in μC/cm²": {"r²SCAN+rVV10": 5.9, "r²SCAN": 5.8, "PBEsol": 6.2, "LDA": 6.3, "methods_agree_on_the_sign": "yes"}}, "r²SCAN+rVV10_structure_at_the_top_by_the_layered_hexagonal_structure": {"cell_A": [[9.937, 0.0, 0.0], [0.0, 11.474, 0.0], [0.0, 0.0, 10.072]], "fractional_positions": {"Al": "0.0062 0.0360 0.9950; 0.1638 0.2543 0.9653; 0.9962 0.1625 0.2729; 0.9944 0.0025 0.4521; 0.1590 0.2500 0.4776; 0.9895 0.1684 0.6741; 0.1476 0.4134 0.7025; 0.9941 0.6866 0.2130; 0.1597 0.9349 0.2313; 0.9847 0.5002 0.4726; 0.9829 0.6670 0.7132; 0.1576 0.9262 0.7191; 0.3341 0.1656 0.2283; 0.5002 0.3981 0.2427; 0.5077 0.2443 0.4866; 0.3337 0.4971 0.9676; 0.5030 0.7268 0.9316; 0.5134 0.9257 0.2245; 0.5131 0.7445 0.5048; 0.5157 0.9028 0.7185; 0.8374 0.2507 0.9753; 0.6662 0.1556 0.2628; 0.6799 0.9917 0.5020; 0.8257 0.2471 0.4713; 0.6798 0.1617 0.7047; 0.8394 0.4114 0.6967; 0.6588 0.4961 0.9745; 0.8350 0.9286 0.2321; 0.6751 0.4986 0.4747; 0.8250 0.7519 0.4881; 0.6823 0.6634 0.7097; 0.8545 0.9230 0.7041", "Y": "0.1552 0.4056 0.2233; 0.9927 0.4914 0.9539; 0.1534 0.7726 0.9693; 0.1464 0.7573 0.4639; 0.3494 0.9937 0.9822; 0.5103 0.2531 0.9856; 0.3522 0.9992 0.4687; 0.3215 0.1657 0.7241; 0.5147 0.4174 0.7207; 0.3353 0.6677 0.2139; 0.3348 0.4873 0.4715; 0.3160 0.6692 0.7197; 0.6833 0.9988 0.9485; 0.8270 0.4080 0.2312; 0.8201 0.7629 0.9531; 0.6683 0.6708 0.2321", "N": "0.9890 0.0083 0.2436; 0.1663 0.2187 0.2554; 0.9931 0.1644 0.4729; 0.1330 0.4103 0.4539; 0.0096 0.0135 0.7045; 0.1347 0.2598 0.6898; 0.0015 0.1926 0.9752; 0.1868 0.4079 0.9769; 0.9904 0.5331 0.2100; 0.1483 0.7689 0.2198; 0.9679 0.6539 0.5057; 0.1565 0.9388 0.4280; 0.9946 0.4971 0.7211; 0.1301 0.7713 0.7122; 0.9922 0.6682 0.9241; 0.1526 0.9523 0.0232; 0.3531 0.0057 0.2282; 0.5020 0.2386 0.2302; 0.3354 0.1909 0.4922; 0.5292 0.3996 0.4926; 0.3344 0.9697 0.7217; 0.5244 0.2309 0.7379; 0.3147 0.1744 0.9606; 0.4966 0.4353 0.9619; 0.3479 0.4788 0.2380; 0.4986 0.7767 0.2210; 0.3470 0.6795 0.4747; 0.5336 0.9008 0.5186; 0.3084 0.4828 0.7015; 0.5207 0.7344 0.7159; 0.3364 0.6567 0.9610; 0.5158 0.8809 0.9254; 0.6712 0.9981 0.2366; 0.8299 0.2252 0.2654; 0.6607 0.1528 0.4689; 0.8332 0.4120 0.4646; 0.6858 0.0016 0.7144; 0.8295 0.2504 0.6812; 0.6948 0.1695 0.9982; 0.8009 0.4026 0.9648; 0.6426 0.4868 0.2549; 0.8486 0.7746 0.2257; 0.6697 0.6650 0.4666; 0.8434 0.9143 0.4920; 0.7005 0.5106 0.6929; 0.8258 0.7606 0.7175; 0.6515 0.6482 0.9750; 0.8799 0.9386 0.9456"}}, "run_times": ["one route's r²SCAN+rVV10 relaxations and elastic bands in our DFT code, with starts and steps from PET-MAD (96 atoms): 752 s on 8 vCPUs (AMD EPYC 9755).", "a search for paths with PET-MAD, and its r²SCAN+rVV10 saddles in our DFT code, 2 runs (96 atoms): 2,375 to 4,452 s each on 16 vCPUs (Intel Xeon 6975P-C).", "r²SCAN+rVV10 single points in our DFT code, with a search for lower electronic states and Bader charges (96 atoms): 449 s on 8 vCPUs (AMD EPYC 9755).", "the phases, bands and saddle relaxed again in r²SCAN, in our DFT code, with steps from PET-MAD (96 atoms): 516 s on 8 vCPUs (AMD EPYC 9755).", "r²SCAN single points in our DFT code, with a search for lower electronic states (96 atoms): 204 s on 8 vCPUs (AMD EPYC 9755).", "the phases, bands and saddle relaxed again in PBEsol, in our DFT code, with steps from PET-MAD (96 atoms): 516 s on 8 vCPUs (AMD EPYC 9755).", "PBEsol single points in our DFT code, with a search for lower electronic states (96 atoms): 45 s on 8 vCPUs (AMD EPYC 9755).", "the phases, bands and saddle relaxed again in LDA, in our DFT code, with steps from PET-MAD (96 atoms): 872 s on 8 vCPUs (AMD EPYC 9755).", "LDA single points in our DFT code, with a search for lower electronic states (96 atoms): 58 s on 8 vCPUs (AMD EPYC 9755).", "HSE06 single points in our DFT code, with a search for lower electronic states (96 atoms): 25 s on one H100.", "r²SCAN+rVV10 single points in our DFT code, with a search for lower electronic states and Berry phases (96 atoms): 508 s on 8 vCPUs (AMD EPYC 9755).", "r²SCAN single points in our DFT code, with a search for lower electronic states and Berry phases (96 atoms): 396 s on 8 vCPUs (AMD EPYC 9755).", "PBEsol single points in our DFT code, with a search for lower electronic states and Berry phases (96 atoms): 140 s on 8 vCPUs (AMD EPYC 9755).", "LDA single points in our DFT code, with a search for lower electronic states and Berry phases (96 atoms): 99 s on 8 vCPUs (AMD EPYC 9755)."]}